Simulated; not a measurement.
{"formula": "TaMn2B4", "space_group": "Immm", "property": "magnetic moments under pressure", "method": {"name": "r²SCAN, from cells of slightly less and more volume with the shape and atoms relaxed, at 0 K", "program": "dft", "known_error": "In our tests of r²SCAN on three strongly magnetic metals, the net moment's fall with pressure was within 12% of the measured one in two of them, but three times too small in YFe₂, and in 29 crystals whose d ln m/d ln V was 1 or more, another meta-GGA found no magnetic order in half, and typically differed by a factor of two in the rest."}, "notes": ["The values leave out spin–orbit coupling.", "The remaining notes are on the crystal's structure and ground state.", "r²SCAN can give a metal moments that are too large, or that the real one lacks, and can choose the wrong order."], "structure": {"cell": {"a": 3.022, "b": 3.158, "c": 12.926}, "sites": [["Ta", "2a", 0, 0, 0], ["Mn", "4j", 0.5, 0, 0.1877], ["B", "4i", 0, 0, 0.4289], ["B", "4j", 0.5, 0, 0.3549]], "relaxed_in": "r²SCAN", "starting_structure": "a calculated one from the Materials Project"}, "values": {"log_moment_slope_with_log_volume": 1.35, "hydrostatic_bulk_modulus_GPa": 262}, "ground_state": {"method": "r²SCAN", "program": "dft", "energy_above_hull_meV_per_atom": 0, "magnetic_order": "ferromagnetic"}, "notes_on_the_results": {"notes": ["With 2% less and more volume (steps of 0.02 in ln V), and the shape and atoms relaxed, in the same magnetic order, the pressure changes by +5.48 and −5.02 GPa, which is a bulk modulus of 262 GPa. Each 1% of volume changes a by 0.28%, b by 0.38% and c by 0.34%.", "The integral of the spin density's size, which is 0.80 μB per atom, changes by −2.71% when squeezed and by +2.69% when stretched, so d ln m/d ln V is 1.35. The net moment changes by −0.094 and +0.091 μB per formula unit."]}, "run_times": {"this_property": ["r²SCAN relaxation in a fixed cell, 6 runs (7 atoms, 1,600 k-points, spin-polarised): from 9 s (2 steps) to 19 s (4 steps) on 16 vCPUs (AMD EPYC), summing to 90 s."]}}